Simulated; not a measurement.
{"formula": "BaPd3Sn", "space_group": "Imma", "property": "Mössbauer parameters", "of": {"nucleus": "119Sn"}, "method": {"name": "r²SCAN", "program": "dft", "known_error": "In our tests its isomer shifts missed 27 measured ones by 0.12 mm/s on average, and its splittings were typically a quarter off, and too large for tin(II)."}, "notes": ["The parameters are for atoms at rest. Velocities are for the γ ray of 23.87 keV. The splitting has the sign of eQVzz, for the excited level's tabulated quadrupole moment Q of −132 mb (Stone, IAEA, INDC(NDS)-0833, 2021).", "The isomer shift is against CaSnO₃ or SnO₂, from the density at the nucleus by a straight line that is fitted to the measured shifts of 27 sites. How well it ranks similar crystals hasn't been tested.", "Spin–orbit coupling is left out, which can move the gradients at and beside Sn. In our tests it moved some heavy elements' by next to nothing, and Bi's in Bi₂Se₃ by over half."], "structure": {"cell": {"a": 5.75, "b": 9.518, "c": 8.79}, "sites": [["Ba", "4e", 0, 0.25, 0.4532], ["Pd", "4e", 0, 0.25, 0.8608], ["Pd", "8g", 0.25, 0.5287, 0.25], ["Sn", "4a", 0, 0, 0]], "relaxed_in": "r²SCAN", "starting_structure": "a calculated one from the Alexandria database"}, "values": {"sites": {"Sn": {"isomer_shift_mm_per_s": 1.71, "quadrupole_splitting_mm_per_s": 1.52, "Vzz_1e21_V_per_m2": -18.3, "asymmetry": 0.2, "Vzz_axis": "at 37° to its shortest bond (to Pd)"}}}, "ground_state": {"method": "r²SCAN", "program": "dft", "energy_above_hull_meV_per_atom": 35, "magnetic_order": "none"}, "notes_on_the_results": {"notes": ["By Löwdin's projections, Sn's valence shell holds 1.34 s and 2.83 p electrons, of which the p orbital along the axis of Vzz holds 1.06 electrons, and the two across it 0.89 each on average. These counts move charge from anions to cations, so they compare only between sites with like neighbours, and to about 0.03 electron. In our tests an imbalance of under 0.2 electron followed the gradient poorly. In a few test crystals an s electron was worth about +3.6 mm/s of shift, and a p electron −0.4."]}, "run_times": {"this_property": ["r²SCAN single point with electric field gradients, 2 runs (10 atoms): 12 s (768 k-points) and 28 s (2,048 k-points) on 16 vCPUs (AMD EPYC).", "r²SCAN single point (10 atoms, 360 k-points): 41 s on 4 vCPUs (AMD EPYC).", "Together these used 13 vCPU-minutes."]}}